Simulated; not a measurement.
{"formula": "YNi", "space_group": "Pnma", "property": "optical response and colour of a metal", "method": {"name": "r²SCAN", "program": "dft", "known_error": "In our tests on 21 metals, its reflectance near 633 nm missed the measured one by 4 percentage points in the median, but by 19 to 28 in copper, TiN and AuAl₂, and in an earlier test by 38 in VN."}, "notes": ["The spectrum is that of independent particles, without local fields or spin–orbit coupling. The free electrons' damping isn't calculated, but taken as 0.1 eV. The transitions between bands are smeared by 0.1 eV, and their lifetimes, which would smooth peaks and dips, are left out.", "A reflectance is a flat surface's at normal incidence, and the colour is that of its mirror reflection in daylight. They and ε are means over polarisations. The film is free-standing and has that mean ε, and the sunlight is AM1.5G. The sphere is far smaller than the wavelength, and a value for a range is a mean over photon energy.", "The lowest plasmon is taken as the first energy at which ε₁ rises through zero with an ε₂ under 2, or under 5 if that zero is sharp. The strongest peak of energy loss can lie far higher. Over 8 eV ε₁ often grazes zero, so the plasmon can be many eV wide, and another zero could have counted. Its energy hasn't been tested against measurement."], "values": {"unscreened_plasma_energy_of_free_electrons_eV": 3.55, "least_unscreened_plasma_energy_over_polarisations_eV": 2.72, "polarisation_of_plasmon_and_onset": "along b", "lowest_plasmon_eV": 8.36, "interband_onset_eV": null, "reflectance_percent": {"450 nm": 58, "550 nm": 59, "633 nm": 59, "650 nm": 59}, "permittivity_at_633_nm": {"ε1": -4.2, "ε2": 22}, "interband_ε2": {"0.5 eV": 52, "0.75 eV": 47, "1 eV": 38, "1.25 eV": 34, "1.5 eV": 27, "2 eV": 21, "3 eV": 11, "5 eV": 4.9}, "plasmonic_quality_−ε1/ε2_at_633_nm": 0.19, "colour_CIELAB": {"L*": 81, "a*": 0, "b*": 1, "C*": 1}, "sunlight_absorbed_by_an_opaque_piece_percent": 39, "daylight_through_a_10_nm_film_percent": 23, "width_of_hyperbolic_range_eV": 0.0, "absorption_of_a_small_sphere_in_water_um2_per_um3": {"400 to 700 nm": 17, "700 to 1350 nm": 4.8}, "mean_interband_ε2_from_800_to_2500_nm": 39}, "structure": {"cell": {"a": 7.187, "b": 4.074, "c": 5.488}, "sites": [["Y", "4c", 0.1803, 0.25, 0.1321], ["Ni", "4c", 0.0348, 0.25, 0.6183]], "relaxed_in": "r²SCAN", "starting_structure": "a measured one from the Crystallography Open Database"}, "ground_state": {"method": "r²SCAN", "program": "dft", "energy_above_hull_meV_per_atom": 0, "magnetic_order": "none"}, "notes_on_the_results": {"notes": ["The free electrons' plasma energy is 3.55 eV (3.8 along a, 4.0 along b and 2.7 along c). The plasmon is given for light polarised along b, where the crystal conducts best. That polarisation's ε₁ first rises through zero at 6.01 eV, but with an ε₂ of 3.5 that is too damped to count as a plasmon. With such a loss a zero counts only if its width is under a fifth of its energy, and this one's is 2.70 eV. The lowest zero that is sharp, or has little loss, is the plasmon at 8.36 eV.", "Up to 8 eV, the mean ε₂ of the transitions between bands has a local peak of 54 at 0.6 eV. For light polarised along b, the ε₂ of the transitions between bands is already over 1 at 0.3 eV, the lowest energy that is looked at, so no onset is given. A clear window, in which it stays under 1 just above the plasmon, is looked for only where the plasmon lies under 5 eV.", "At 633 nm, depending on the polarisation, it reflects 59% along a, 61% along b and 57% along c, a contrast of 4 points.", "The absorption of a small sphere of it in water has no strong, clear peak between 0.5 and 5 eV, but rises to 100 μm² per μm³ by 5 eV. The sphere's plasmon needs ε₁ near −3.5 and a small ε₂.", "From 0.36 eV to 1.55 eV, ε₁ is negative for one polarisation and positive for another, and that is the widest of several such stretches. But to count as hyperbolic it has to be larger in size than ε₂ in both, and no such range is 0.05 eV wide. Within that stretch it comes nearest at 0.49 eV, where ε is −20 + 44i along a, −11 + 93i along b and 21 + 48i along c."]}, "run_times": {"this_property": ["r²SCAN single point with independent-particle optics (8 atoms, 360 k-points, 87 empty bands): 8.5 min on 4 vCPUs (AMD EPYC)."]}}